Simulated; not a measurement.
{"formula": "Sr3SnO", "space_group": "Pm-3m", "property": "Seebeck coefficient against doping and temperature", "of": {"carriers": "electrons"}, "method": {"name": "Boltzmann equation at a constant relaxation time, on r²SCAN's bands with spin–orbit coupling and without rVV10", "program": "The DFT code and BoltzTraP2 26.3.1", "known_error": "In our tests on six undoped semimetals at 300 K, it had the wrong sign in four, and missed the measured coefficients by 9 to 177 μV/K. In our tests on 18 doped crystals with gaps under 1 eV in r²SCAN, it missed 76 measured coefficients by 24 μV/K in the median, and nine in ten by under 100."}, "notes": ["BoltzTraP2 interpolated the bands from 73 k-points that symmetry leaves distinct, and misses further points near the edges by about 2 meV.", "Each mass is that of one parabolic band with as many electrons and the same conductivity or Seebeck coefficient. Those are of the electrons alone, and count the undoped crystal's own among them.", "While one sign of carrier conducts, the coefficient depends on how the relaxation time changes with energy, and not on its length. The second set of values has scattering in proportion to the density of states, which in doped crystals missed measurements by more, nearly always falling short, and sometimes had the wrong sign.", "Doping only moves the Fermi level in the static crystal's bands, which is crude at 10²¹ per cm³. Phonon drag and polarons are left out, and whether the crystal can be so doped or so heated isn't calculated."], "caution": "Some of these results are doubtful; see the notes after them.", "values": {"net_doping_per_cm3": [1e+18, 1e+19, 1e+20, 1e+21], "seebeck_coefficient_microvolt_per_K": {"300 K": [-67, -120, -51, null], "600 K": [-12, -85, -96, null], "900 K": [7, -30, -122, null]}, "seebeck_coefficient_with_scattering_by_density_of_states_microvolt_per_K": {"300 K": [-23, -28, -8, null], "600 K": [24, 1, -16, null], "900 K": [29, 21, -14, null]}, "conductivity_over_relaxation_time_1e18_per_ohm_m_s": {"300 K": [1.0, 2.6, 12, null], "600 K": [2.7, 3.1, 11, null], "900 K": [5.0, 5.0, 10, null]}, "undoped_seebeck_coefficient_microvolt_per_K": {"300 K": -24, "600 K": -2, "900 K": 11}, "undoped_seebeck_coefficient_with_scattering_by_density_of_states_microvolt_per_K": {"300 K": -3, "600 K": 26, "900 K": 29}, "undoped_conductivity_over_relaxation_time_1e18_per_ohm_m_s": {"300 K": 0.99, "600 K": 2.7, "900 K": 5.0}, "undoped_carriers_of_each_sign_per_cm3": {"300 K": 1.6e+18, "600 K": 7.2e+18, "900 K": 1.8e+19}, "fermi_level_above_the_conduction_band_bottom_eV": {"300 K": [0.0, 0.05, 0.19, null], "600 K": [-0.02, 0.02, 0.17, null], "900 K": [-0.03, 0.0, 0.14, null]}, "conductivity_mass_in_electron_masses": {"300 K": [0.086, 0.11, 0.24, null], "600 K": [0.16, 0.17, 0.26, null], "900 K": [0.23, 0.23, 0.29, null]}, "seebeck_mass_in_electron_masses": {"300 K": [0.21, 0.24, 0.37, null], "600 K": [0.29, 0.3, 0.38, null], "900 K": [0.36, 0.36, 0.41, null]}, "highest_power_factor_over_relaxation_time_1e10_W_per_m_K2_s": {"300 K": 3.9, "600 K": 10, "900 K": 18}, "doping_at_that_power_factor_per_cm3": {"300 K": 2e+19, "600 K": 9e+19, "900 K": 3e+20}, "seebeck_coefficient_at_that_power_factor_microvolt_per_K": {"300 K": -101, "600 K": -101, "900 K": -95}, "with_a_coefficient_of_at_least_100_microvolt_per_K": {"highest_power_factor_over_relaxation_time_1e10_W_per_m_K2_s": {"900 K": 18}, "doping_at_that_power_factor_per_cm3": {"900 K": 2e+20}, "seebeck_coefficient_at_that_power_factor_microvolt_per_K": {"900 K": -100}}, "gap_of_these_bands_eV": 0.02}, "structure": {"cell": {"a": 5.122}, "sites": [["Sr", "3c", 0, 0.5, 0.5], ["Sn", "1a", 0, 0, 0], ["O", "1b", 0.5, 0.5, 0.5]], "relaxed_in": "r²SCAN+rVV10", "starting_structure": "a guess, made by putting other elements into a known structure and scaling its cell"}, "ground_state": {"method": "r²SCAN+rVV10", "program": "dft", "energy_above_hull_meV_per_atom": 0, "magnetic_order": "none"}, "notes_on_the_results": {"notes": ["The undoped crystal's own electrons and holes change the coefficient by 10 μV/K or more up to 10¹⁹ per cm³ at 300 K, up to 10¹⁹ at 600 K and up to 10²⁰ at 900 K, and the second set's often at heavier doping and lower temperature too. Those values, of which some even have their sign reversed, hang on the gap, and on giving electrons and holes the same relaxation time. r²SCAN usually makes a gap too narrow. HSE06 gives these bands no gap.", "The bands have a gap of 0.02 eV, against a gap or overlap of under 0.05 eV without spin–orbit coupling. A narrow gap or an overlap can change much with the method, and these results with it.", "Within 0.3 eV of their bottom, the conduction bands have minima at a point near k = (0.06, 0, 0) (6 valleys). Here k is in the reciprocal axes of the conventional cell. Valleys with a barrier of under 15 meV between them count as one.", "If the real crystal has a gap, even HSE06 may leave it too narrow or closed, since the structure was relaxed without one, which can move the bonds that set it.", "The undoped values hang on the gap, and the coefficient above all on the assumption that electrons and holes have the same relaxation time. At 600 K the two sets disagree even in its sign, so the bands alone don't settle it.", "A null Seebeck coefficient at one doping is where the Fermi level would lie over 0.5 eV beyond the gap, which wasn't calculated.", "The highest power factor is sought among the dopings of 10¹⁷ to 10²¹ per cm³ that give the coefficient the carriers' own sign, and leave the Fermi level within 0.5 eV of the gap. At 900 K its coefficient is under 100 μV/K in size, so the carriers' own conduction of heat would leave a poor thermoelectric.", "The remaining notes are on the crystal's structure and ground state.", "The crystal's relaxation began in space group Pnma with 20 atoms in the primitive cell, and ended within 0.03 Å of the higher symmetry of space group Pm-3m.", "The ground state's bands, in r²SCAN+rVV10, touch or overlap only slightly, and that functional can close a real gap."]}, "run_times": {"this_property": ["r²SCAN single point, 2 runs (5 atoms): 3 s (5×5×5 k-mesh) and 8 s (686 k-points) on 4 vCPUs (AMD EPYC).", "r²SCAN single point with band energies, 3 runs (5 atoms, 500 k-points): from 5 s (bands at 2 k-points) to 23 s (bands at 204 k-points) on 4 vCPUs (AMD EPYC), summing to 40 s.", "r²SCAN+SOC single point with band energies, 2 runs (5 atoms, 500 k-points): 40 s (bands at 20 k-points) and 51 s (bands at 18 k-points) on 4 vCPUs (AMD EPYC).", "r²SCAN+SOC single point with band energies, 2 runs (5 atoms, 500 k-points): 14 s (bands at 34 k-points) and 17 s (bands at 25 k-points) on 16 vCPUs (AMD EPYC).", "BoltzTraP2, band interpolation and Boltzmann transport (5 atoms, 8 bands, 73 irreducible k-points): 6 s on 4 vCPUs (AMD EPYC).", "BoltzTraP2, band interpolation and search for valleys (5 atoms, 8 bands, 73 irreducible k-points): 7 s on 4 vCPUs (AMD EPYC).", "Together these used 19 vCPU-minutes."]}}